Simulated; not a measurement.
{"formula": "Mg4SnGe", "space_group": "P4/mmm", "property": "band gap under pressure", "method": {"name": "r²SCAN, from cells of slightly less and more volume with the shape and atoms relaxed, at 0 K", "program": "dft", "known_error": "In our tests of r²SCAN on nine mostly stiff crystals without moments, the gap's dE/d ln V was on average 1.0 eV from the measured one and its dE/dP 7 meV per GPa, though a soft crystal's error per GPa can be many times that."}, "notes": ["The remaining notes are on the crystal's structure and ground state.", "The ground state's two gaps alone don't show whether spin–orbit coupling has inverted the bands.", "With spin–orbit coupling a gap in r²SCAN is usually too narrow, unless the bands are inverted, so it needn't be nearer the real one than the gap without."], "caution": "Some of these results are doubtful; see the notes after them.", "structure": {"cell": {"a": 4.637, "c": 6.594}, "sites": [["Mg", "4i", 0, 0.5, 0.2598], ["Sn", "1a", 0, 0, 0], ["Ge", "1d", 0.5, 0.5, 0.5]], "relaxed_in": "r²SCAN", "starting_structure": "a calculated one from the Alexandria database"}, "values": {"gap_slope_with_pressure_meV_per_GPa": -8.2, "gap_slope_with_log_volume_eV": 0.41, "least_direct_gap_slope_with_log_volume_eV": 0.41, "hydrostatic_bulk_modulus_GPa": 50.2}, "ground_state": {"method": "r²SCAN", "program": "dft", "energy_above_hull_meV_per_atom": 17, "band_gap_eV": 0.23, "band_gap_with_spin_orbit_eV": 0.11, "magnetic_order": "none"}, "notes_on_the_results": {"notes": ["With 1% less and more volume (steps of 0.01 in ln V), and the shape and atoms relaxed, the pressure changes by +0.51 and −0.49 GPa, which is a bulk modulus of 50.2 GPa. Each 1% of volume changes a by 0.34% and c by 0.32%.", "The r²SCAN gap changes by −4 meV when squeezed and by +4 meV when stretched, so dE/d ln V is 0.41 eV and dE/dP is −8.2 meV per GPa.", "The gap stays direct, so the least direct gap has nearly the same slope.", "A slope of under 1 eV in the volume is within the method's error, so even its sign is unsure.", "Spin–orbit coupling more than halves the gap in r²SCAN, so these values, which leave it out, may be far off.", "The remaining notes are on the crystal's structure and ground state.", "In r²SCAN, a gap as narrow as this crystal's is often half the real one, or less."]}, "run_times": {"this_property": ["r²SCAN relaxation in a fixed cell, 5 runs (6 atoms, 256 k-points): from 5 s (1 step) to 8 s (3 steps) on 4 vCPUs (AMD EPYC), summing to 32 s.", "r²SCAN single point with band energies, 2 runs (6 atoms, 150 k-points, bands at 90 k-points): 6 s each on 4 vCPUs (AMD EPYC).", "Together these used 2.9 vCPU-minutes."]}}